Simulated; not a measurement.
{"material": "amorphous SiO₂/largely crystalline HfO₂ with an oxide layer of 75% Pm and 25% Mg", "family": "dipole layers between amorphous silica and largely crystalline hafnia", "design": {"dopant": "Pm", "codopant": "Mg", "share": 25}, "added_cations_1e14_per_cm2": {"Mg": 1.81, "Pm": 5.44}, "method": "Learned potentials made this structure. NEP89 quenched the two films, and PET-MAD relaxed them, and then, with every mass set to 25 u, melted the middle of the stack at 5000 K, held it at 3200 K for 4.5 ps, cooled it to 1400 K in 9 ps and then to 100 K, and relaxed it. r²SCAN in our DFT code at 500 eV (PAW, Γ point, dipole correction) then relaxed it for up to 12 steps, towards 0.12 eV/Å. Atoms tagged 0 stayed where the potentials put them, and those tagged 2 moved as one body. The undoped stacks' and crystalline oxides' values were calculated beforehand in our DFT code, with the same PAW files. A threshold shift is the vacuum step of a blank, which is the same stack with a layer of HfO₂, less this stack's. The learned potential is poor for open 4f shells, so it melted La in place of Pm, and only the DFT relaxation tells the two apart. There Pm is trivalent, with its 4f electrons held in the core, so their levels are left out of the gap.", "check_against_measurements": "This method missed its check: for six elements, differences between mean shifts were 0.32 V off, where 0.25 was allowed and predicting no change gives 0.44. That supports a large change's direction, and not its size. The other quantities are unchecked. No measured shift was compared for Pm.", "limits": "There is no silicon channel, gate metal or fixed charge, and the layer was put at the interface by hand. The potentials have no explicit long-range electrostatics. PET-MAD's energies favour large dipoles more than r²SCAN's do, so it probably exaggerates differences between layers. The slab's free faces can set its gap. The melt's height is fixed by an assumed volume for each oxide, which the added thickness mostly repeats.", "note": "This is one small glass. Its step scatters from glass to glass by 0.6 to 1.2 V, depending on the layer, so only the mean of many is a prediction. A state's shares are as our DFT code divides it among the atoms, and another division would give other shares.", "caution": "Some of these results are doubtful; see the notes after them.", "zero_of_the_shifts": "The blank only adds HfO₂ to HfO₂, which should shift nothing, yet its vacuum step lies 0.26 ± 0.05 V from that of the stack with no layer, for an unknown cause. So the zero of these shifts is unsure by about that much, and those from the blank were mostly more negative than the measured ones.", "threshold_shift_of_all_cells_V": {"mean": -0.619, "standard_error": 0.078, "cells": 128, "mean_from_the_stack_with_no_layer": -0.355}, "r2SCAN": {"vacuum_step_hafnia_less_silica_eV": -1.963, "slab_gap_eV": 4.003, "highest_filled_state_shares": {"O": 0.96, "Si": 0.03, "Hf": 0.01, "Mg": 0.0, "Pm": 0.01}, "lowest_empty_state_shares": {"O": 0.42, "Si": 0.0, "Hf": 0.57, "Mg": 0.0, "Pm": 0.02}, "threshold_shift_V": 0.47, "largest_force_left_eV_per_angstrom": 0.109, "dopants": {"Mg": {"effective_coordination_number": 4.42, "oxygen_bond_angstrom": 2.002, "share_of_its_oxygens_on_Si": 0.38, "share_of_its_oxygens_on_Hf": 0.62}, "Pm": {"effective_coordination_number": 5.56, "oxygen_bond_angstrom": 2.385, "share_of_its_oxygens_on_Si": 0.45, "share_of_its_oxygens_on_Hf": 0.61}}, "Si_O_Si_bridges": 42, "oxygens_on_one_Si": 13, "O_O_bonds": 0}, "HSE06_on_that_structure": {"vacuum_step_hafnia_less_silica_eV": -2.116, "slab_gap_eV": 5.035}, "structure_from_the_learned_potentials": {"cell_angstrom": [10.5, 10.5, 29.0], "elements": "O Si Si O O Si Si O O Si O O Si O O O O O Si O O O O O O O O O Si O O Si O O O Si Si O O O Si O O O Si O O Si O O Si Si Si O Si O O O O Si O O Si Si Si O Si Si O O O O Hf Hf O Hf Hf O O O Hf Hf O O O O O O O O O O Hf O O O Hf Hf Hf O O O O O O Hf O Hf O O O O O O O O O Hf Hf Hf O O O Hf O O O Hf O O Hf Hf Hf O O Hf O O Hf O O Hf O Hf O O O Mg Mg Pm Pm O O O O Pm O Pm O O Pm O Pm", "tags": "1000101111101001001100001010101011101111000010000101110001101010001001101211121122121222121222211212211122211212112222212111111212112122221111221111111111111111111", "positions_angstrom": [[10.27, 0.163, 9.919], [2.773, 7.508, 6.117], [5.548, 6.995, 6.921], [3.584, 1.217, 7.862], [2.111, 0.933, 9.997], [3.217, 6.475, 8.628], [10.321, 4.374, 10.375], [4.702, 4.038, 13.414], [4.539, 0.325, 10.188], [4.555, 0.191, 11.82], [8.443, 2.396, 9.355], [2.497, 7.604, 7.717], [0.703, 1.31, 10.659], [8.548, 8.969, 5.959], [0.393, 4.509, 6.696], [9.977, 8.141, 13.755], [6.854, 7.806, 7.433], [10.115, 5.268, 9.059], [3.54, 1.364, 9.447], [3.856, 9.41, 12.473], [9.142, 8.653, 8.53], [6.147, 5.694, 6.16], [2.276, 0.732, 5.73], [8.913, 0.657, 7.496], [0.518, 2.918, 10.317], [10.33, 0.14, 5.352], [8.437, 9.484, 12.109], [8.212, 4.478, 7.403], [8.912, 9.332, 13.669], [4.796, 1.503, 5.58], [8.897, 4.174, 11.105], [2.027, 4.667, 6.65], [2.832, 6.663, 10.168], [8.278, 6.084, 15.288], [3.81, 2.943, 9.711], [0.05, 9.358, 8.95], [5.234, 3.684, 9.611], [3.884, 1.539, 12.412], [6.172, 0.154, 12.188], [1.606, 7.393, 12.426], [6.69, 4.342, 6.86], [7.545, 0.778, 5.236], [4.416, 7.71, 5.965], [2.776, 3.269, 6.24], [7.582, 0.132, 11.347], [5.593, 3.934, 8.003], [2.401, 5.958, 5.682], [9.656, 5.201, 7.511], [9.346, 6.672, 6.9], [8.229, 1.583, 11.794], [8.824, 0.057, 5.964], [5.724, 4.727, 12.331], [1.418, 7.003, 10.892], [0.728, 8.194, 9.969], [1.202, 10.078, 6.057], [2.55, 5.073, 8.138], [4.798, 6.534, 8.282], [0.613, 5.537, 11.234], [5.244, 4.88, 10.744], [6.364, 1.635, 5.993], [6.302, 2.656, 10.226], [6.475, 1.238, 7.575], [7.802, 2.935, 10.89], [3.366, 1.736, 6.347], [7.773, 1.135, 8.559], [0.888, 9.844, 7.648], [7.494, 5.141, 16.363], [8.456, 7.984, 7.225], [6.737, 3.186, 5.748], [6.142, 6.17, 12.931], [7.426, 0.031, 9.751], [1.851, 8.677, 5.464], [6.87, 0.888, 18.268], [4.553, 2.263, 23.338], [7.199, 3.698, 15.712], [0.659, 0.524, 18.62], [0.543, 7.95, 19.781], [2.802, 1.115, 23.762], [10.196, 0.97, 16.982], [0.524, 3.819, 17.387], [2.8, 10.181, 22.235], [6.305, 10.179, 22.233], [9.592, 0.153, 14.336], [4.552, 3.516, 21.756], [3.574, 7.842, 18.495], [6.305, 8.806, 23.703], [9.803, 8.805, 23.714], [8.063, 8.768, 21.752], [9.623, 3.0, 14.868], [2.8, 6.367, 23.764], [9.973, 9.888, 20.044], [4.553, 0.792, 21.947], [9.8, 4.926, 22.239], [8.052, 6.044, 21.944], [6.304, 1.114, 23.761], [4.887, 1.239, 14.97], [9.149, 2.76, 16.731], [4.552, 7.514, 23.335], [1.99, 4.374, 16.109], [1.044, 8.768, 21.752], [8.055, 3.518, 21.754], [9.277, 7.258, 19.63], [6.005, 2.553, 19.032], [7.97, 9.594, 17.929], [1.052, 0.795, 21.946], [2.799, 4.927, 22.242], [4.551, 6.041, 21.949], [0.975, 4.259, 19.374], [6.413, 10.24, 20.08], [6.304, 3.556, 23.709], [7.624, 1.278, 16.411], [8.055, 0.795, 21.943], [8.295, 4.561, 17.717], [1.261, 6.344, 18.766], [1.051, 3.517, 21.759], [2.798, 8.807, 23.703], [6.302, 6.366, 23.762], [8.055, 2.262, 23.337], [6.302, 4.928, 22.238], [7.862, 3.737, 19.624], [4.553, 8.766, 21.752], [2.464, 0.799, 17.802], [0.952, 8.908, 18.073], [7.854, 8.594, 19.63], [3.349, 2.942, 16.181], [2.9, 4.482, 19.99], [8.567, 2.017, 18.818], [8.054, 7.514, 23.334], [9.684, 4.593, 20.141], [9.798, 3.554, 23.713], [2.128, 7.463, 17.028], [3.477, 0.393, 16.203], [1.049, 7.515, 23.336], [0.739, 1.048, 12.245], [9.799, 6.362, 23.764], [9.803, 10.176, 22.237], [9.802, 1.111, 23.764], [1.05, 6.042, 21.948], [4.593, 9.207, 19.462], [4.983, 0.008, 17.873], [1.234, 2.255, 19.458], [3.482, 2.577, 14.066], [2.802, 3.556, 23.714], [1.051, 2.261, 23.341], [3.264, 5.744, 16.863], [1.085, 6.316, 15.643], [7.665, 9.109, 14.719], [8.801, 10.185, 16.209], [0.35, 1.741, 14.057], [3.702, 2.116, 19.674], [10.316, 5.885, 13.801], [6.187, 6.022, 16.749], [2.153, 0.961, 14.722], [2.978, 10.249, 20.158], [2.96, 8.933, 15.806], [4.789, 5.793, 18.724], [6.082, 7.722, 19.438], [6.194, 7.35, 14.728], [1.756, 3.785, 14.195], [6.399, 4.943, 20.153], [1.772, 9.471, 13.34], [6.966, 3.644, 12.346], [6.974, 2.014, 14.172]]}, "structure_after_r2SCAN": {"cell_angstrom": [10.5, 10.5, 29.0], "elements": "O Si Si O O Si Si O O Si O O Si O O O O O Si O O O O O O O O O Si O O Si O O O Si Si O O O Si O O O Si O O Si O O Si Si Si O Si O O O O Si O O Si Si Si O Si Si O O O O Hf Hf O Hf Hf O O O Hf Hf O O O O O O O O O O Hf O O O Hf Hf Hf O O O O O O Hf O Hf O O O O O O O O O Hf Hf Hf O O O Hf O O O Hf O O Hf Hf Hf O O Hf O O Hf O O Hf O Hf O O O Mg Mg Pm Pm O O O O Pm O Pm O O Pm O Pm", "tags": "1000101111101001001100001010101011101111000010000101110001101010001001101211121122121222121222211212211122211212112222212111111212112122221111221111111111111111111", "positions_angstrom": [[10.222, 0.203, 9.833], [2.773, 7.508, 6.117], [5.548, 6.995, 6.921], [3.584, 1.217, 7.862], [2.098, 0.862, 9.952], [3.217, 6.475, 8.628], [10.428, 4.384, 10.345], [4.756, 4.142, 13.253], [4.51, 0.319, 10.21], [4.438, 0.318, 11.849], [8.418, 2.425, 9.362], [2.497, 7.604, 7.717], [0.687, 1.338, 10.528], [8.548, 8.969, 5.959], [0.393, 4.509, 6.696], [9.883, 8.196, 13.453], [6.854, 7.806, 7.433], [10.115, 5.268, 9.059], [3.526, 1.348, 9.441], [3.711, 9.618, 12.607], [9.142, 8.653, 8.53], [6.147, 5.694, 6.16], [2.276, 0.732, 5.73], [8.913, 0.657, 7.496], [0.634, 2.948, 10.147], [10.33, 0.14, 5.352], [8.339, 9.61, 12.008], [8.212, 4.478, 7.403], [8.858, 9.407, 13.536], [4.796, 1.503, 5.58], [9.07, 4.113, 11.156], [2.027, 4.667, 6.65], [2.856, 6.701, 10.168], [7.995, 6.402, 14.841], [3.778, 2.93, 9.682], [0.05, 9.358, 8.95], [5.184, 3.694, 9.576], [3.833, 1.755, 12.261], [6.056, 0.269, 12.244], [1.623, 7.49, 12.417], [6.69, 4.342, 6.86], [7.545, 0.778, 5.236], [4.416, 7.71, 5.965], [2.776, 3.269, 6.24], [7.442, 0.267, 11.36], [5.593, 3.934, 8.003], [2.401, 5.958, 5.682], [9.656, 5.201, 7.511], [9.346, 6.672, 6.9], [8.056, 1.723, 11.867], [8.824, 0.057, 5.964], [5.655, 4.968, 12.146], [1.462, 7.069, 10.9], [0.742, 8.234, 9.972], [1.202, 10.078, 6.057], [2.55, 5.073, 8.138], [4.798, 6.534, 8.282], [0.661, 5.591, 11.206], [5.123, 4.972, 10.588], [6.364, 1.635, 5.993], [6.274, 2.733, 10.255], [6.475, 1.238, 7.575], [7.802, 3.056, 10.865], [3.366, 1.736, 6.347], [7.773, 1.135, 8.559], [0.888, 9.844, 7.648], [7.228, 5.51, 15.953], [8.456, 7.984, 7.225], [6.737, 3.186, 5.748], [5.897, 6.467, 12.64], [7.351, 0.106, 9.768], [1.851, 8.677, 5.464], [6.478, 1.312, 17.734], [4.209, 2.744, 22.908], [7.054, 4.01, 15.382], [0.503, 0.942, 18.3], [0.176, 8.398, 19.39], [2.458, 1.595, 23.332], [9.946, 1.409, 16.73], [0.236, 4.197, 17.075], [2.456, 10.661, 21.805], [5.962, 10.66, 21.803], [9.701, 0.137, 14.212], [4.209, 3.997, 21.327], [3.186, 8.179, 18.227], [5.961, 9.287, 23.273], [9.459, 9.286, 23.285], [7.72, 9.249, 21.322], [9.629, 3.415, 14.561], [2.457, 6.848, 23.334], [9.671, 10.361, 19.646], [4.209, 1.272, 21.518], [9.456, 5.406, 21.809], [7.708, 6.524, 21.514], [5.96, 1.595, 23.332], [4.642, 1.555, 14.791], [8.888, 3.167, 16.345], [4.208, 7.994, 22.905], [1.722, 4.718, 15.778], [0.701, 9.248, 21.322], [7.711, 3.999, 21.325], [8.912, 7.725, 19.231], [5.478, 2.92, 18.435], [7.649, 10.05, 17.564], [0.708, 1.275, 21.516], [2.455, 5.408, 21.812], [4.207, 6.522, 21.519], [0.674, 4.683, 19.001], [6.049, 10.698, 19.656], [5.96, 4.036, 23.28], [7.42, 1.609, 15.919], [7.711, 1.275, 21.513], [8.045, 5.042, 17.328], [0.871, 6.758, 18.427], [0.708, 3.997, 21.329], [2.454, 9.287, 23.273], [5.959, 6.846, 23.332], [7.711, 2.742, 22.907], [5.959, 5.408, 21.809], [7.561, 4.223, 19.184], [4.21, 9.247, 21.322], [2.279, 1.263, 17.438], [0.647, 9.32, 17.691], [7.48, 9.05, 19.221], [3.12, 3.352, 15.83], [2.636, 4.94, 19.53], [8.097, 2.485, 18.379], [7.71, 7.994, 22.905], [9.357, 5.03, 19.73], [9.454, 4.034, 23.283], [1.75, 7.759, 16.714], [3.216, 0.645, 15.875], [0.705, 7.995, 22.906], [0.627, 1.122, 12.108], [9.456, 6.843, 23.334], [9.459, 10.656, 21.807], [9.458, 1.591, 23.334], [0.706, 6.523, 21.518], [4.236, 9.602, 19.059], [4.718, 0.171, 17.383], [1.011, 2.69, 19.112], [3.22, 2.905, 13.808], [2.458, 4.037, 23.284], [0.708, 2.741, 22.911], [2.952, 6.094, 16.577], [0.744, 6.584, 15.388], [7.602, 9.294, 14.565], [8.64, 10.532, 15.947], [0.096, 1.879, 13.826], [3.411, 2.621, 19.328], [10.154, 5.97, 13.513], [5.881, 6.359, 16.314], [1.94, 1.294, 14.425], [2.622, 10.723, 19.73], [2.55, 9.224, 15.481], [4.497, 6.252, 18.288], [5.738, 8.137, 18.995], [6.018, 7.708, 14.373], [1.653, 4.276, 13.818], [6.024, 5.326, 19.712], [1.527, 9.603, 13.254], [6.997, 4.013, 12.171], [6.513, 2.389, 13.864]]}, "notes_on_the_results": {"known_limit": "Where our DFT code holds a lanthanide's 4f shell in the core, it uses pslibrary's PAW files with an added f projector. That projector was set by agreement with VASP, so a repeat in VASP isn't wholly independent. "}, "run_times": ["melt and quench of 2 cells with the learned potential PET-MAD, 64 runs (163 atoms): 2,687 to 6,973 s each on 4 vCPUs (AMD EPYC, Intel Xeon).", "r²SCAN relaxation in our DFT code, 128 runs (163 atoms): 160 to 1,145 s each on 16 vCPUs (AMD EPYC, Intel Xeon).", "HSE06 single point in our DFT code, 4 runs (163 atoms): 549 to 961 s each on 16 vCPUs (AMD EPYC, Intel Xeon)."]}